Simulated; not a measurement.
{"formula": "K7BaY2B15O30", "space_group": "R32", "property": "point defect", "of": {"defect": "Si on B's site", "site": ["B", "9d", 0.7484, 0, 0]}, "method": {"name": "r²SCAN supercell at one k-point, searched from several starting structures in PBEsol, corrected for its size, and set against HSE06's band edges", "program": "VASP 6.6.1, with our DFT code for the band edges and the permittivity, and pydefect 0.10.1 for the correction"}, "notes": ["Only the nearest neighbours are listed, so longer bonds may be left out.", "The remaining notes are on the crystal's structure and ground state.", "The gap in r²SCAN is typically 20 to 30% too narrow, by our tests."], "caution": "Some of these results are doubtful; see the notes after them.", "structure": {"cell": {"a": 13.005, "c": 15.849}, "sites": [["K", "3a", 0, 0, 0], ["K", "9d", 0.4888, 0, 0], ["K", "9e", 0.4656, 0, 0.5], ["Ba", "3b", 0, 0, 0.5], ["Y", "6c", 0, 0, 0.2685], ["B", "9d", 0.7484, 0, 0], ["B", "18f", 0.0795, 0.544, 0.2874], ["B", "18f", 0.1006, 0.8711, 0.1297], ["O", "18f", 0.005, 0.8167, 0.0756], ["O", "18f", 0.0082, 0.4746, 0.2203], ["O", "18f", 0.0364, 0.5974, 0.3406], ["O", "18f", 0.0367, 0.1455, 0.6314], ["O", "18f", 0.0639, 0.1671, 0.1955]], "relaxed_in": "r²SCAN", "starting_structure": "a measured one from the Crystallography Open Database"}, "values": {"stable_charges": null, "transition_levels": null, "formation_energy_with_fermi_level_at_valence_band_top_eV": null, "formation_energy_with_fermi_level_in_mid_gap_eV": null}, "ground_state": {"method": "r²SCAN", "program": "our DFT code", "energy_above_hull_meV_per_atom": 4, "magnetic_order": "none"}, "notes_on_the_results": {"notes": ["Charges from +1 to −1 were calculated, in a supercell of 110 atoms whose images lie 13.0 Å apart. There, at one mean-value k-point, away from Γ, VASP relaxed 14 defect structures with PBEsol, and then, with r²SCAN, the best at each charge that the defect held. A relaxation stops, often at its first step in the second functional, once it is predicted to gain under 4 meV more in the first or 8 meV in the second, and that gain is counted. One that runs out of steps may have up to 50 meV left. The size correction (after Kumagai and Oba) uses a static permittivity of 6.3 to 7.7 by axis. Of three sites it is on the one that is lowest at a charge of +1, by 1.68 and 1.82 eV in PBEsol. Its other charges were started only there, and on another site its levels may differ.", "The band edges are HSE06's, by our DFT code, 6.2 eV apart. Aligned by the mean electrostatic potential, HSE06's valence-band top lies 0.85 eV below r²SCAN's, and its conduction-band bottom 0.33 eV above r²SCAN's, whose gap is 5.00 eV with the supercell's settings. Unless it is said below, a deep level stays put while those edges move, so its depth changes by that edge's shift.", "The defect's levels aren't settled, since at a charge of 0 a run didn't finish or didn't settle.", "The study goes on without counting those runs of the defect, so none of the numbers below is settled. As the Fermi level rises through the gap, the defect's charge goes from +1 to 0. (+1/0) lies 4.70 eV above the valence-band top and 1.48 eV below the conduction-band bottom: its electron traps itself on and around one Si (one with 4 O neighbours). That comes from the closed shell's own orbital, counted from the band edge, which avoids the self-interaction that spreads such a carrier. This level moves with that edge, so HSE06's shift is no part of its depth. In our tests an electron that spreads this far over its neighbours came out up to 1 eV deeper than in HSE06, where that charge often wasn't stable. A missing state could only deepen the donor level.", "At a charge of +1, it has 4 O at 1.62 Å, where B had 4 O at 1.47 Å. At a charge of 0 the defect has the trapped electron. 34% of its orbital is on one Si, with 38% in all on two O and 10% on one K nearby. The Si's 4 bonds to O, of 1.62 Å, lengthen by between 0.06 and 0.13 Å. The Si moves 0.39 Å relative to those neighbours.", "Formation energy, not settled: 0.28 eV with the Fermi level in mid-gap (−2.81 eV at the valence-band top and 1.89 eV at the conduction-band bottom), under the conditions of growth that favour the defect most, with chemical potentials, counted from the elements at 0 K, of −0.70 eV for Si and −0.19 eV for B, in equilibrium with solid K₂B₄O₇ from the Materials Project, solid YBO₃ from the Materials Project, solid KBaY(BO₃)₂ from the Materials Project, solid BaB₆ from the Materials Project, solid KBO₂ from the Materials Project and solid KBaYSi₂O₇ from the Materials Project. Where the energy is below zero, the defect would form until it had moved the Fermi level. These energies put the crystal 4 meV per atom above its competing phases of other formulas, which is within the functional's error, so it is taken as level with them, which narrows the chemical potentials' range or fixes them.", "At a charge of 0 the defect can capture a hole from the valence-band top, which frees 4.70 eV. Its luminescence isn't settled, since its levels aren't, so these numbers are only for information. The atoms then move, by 5.1 amu^½ Å in mass-weighted distance, and give 3.25 eV to phonons, so the emission peaks at 1.45 eV. Of that relaxation, 0.46 eV is the correction for the cell's size, mostly for the ions' polarisation beyond it. The motion and its forces are only those within the cell. By the forces that set off that motion, the phonons' mean energy is 62 meV, and so the Huang–Rhys factor is 53. That makes the band 1.06 eV wide at half its height in the cold, and 1.16 eV at 300 K. The two states' parabolas cross 0.16 eV up, which is the classical barrier to capture without light. Any error in HSE06's gap passes into these energies.", "At a charge of 0 at least one starting structure didn't settle, or rearranged the whole cell, and is left out."], "on_the_method": {"known_error": "Twenty donors' levels were 0.15 eV from measured ones on average, but the seven deeper than 0.1 eV were 0.4 off and the worst 1.4; formation energies were 0.5 eV off for Schottky and Frenkel pairs, nearly all in halides, and a like calculation of neutral oxygen vacancies was 0.8 eV off."}}, "run_times": {"this_property": ["Our DFT code, r²SCAN single point (55 atoms, 3×3×3 k-mesh): 13 s on 16 vCPUs (Intel Xeon).", "Our DFT code, HSE06 single point (55 atoms, 2×2×2 k-mesh): 1.7 min on 16 vCPUs (AMD EPYC).", "Our DFT code, r²SCAN single point with band energies (55 atoms, 32 k-points, bands at 4 k-points): 26 s on 16 vCPUs (Intel Xeon).", "Our DFT code, r²SCAN DFPT Γ-point phonons, permittivity and Born charges with their ground state (55 atoms, 3×3×3 k-mesh, further k-points of its own for the field's response): 8.7 min on 16 vCPUs (Intel Xeon).", "pydefect, finite-size charge corrections, 21 runs: 2 to 3 s each on 4 vCPUs, summing to 46 s.", "Its runs, timed or not, include those on the perfect crystal, and any on an element, but not those behind its hull of competing phases."]}}